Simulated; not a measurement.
{"formula": "Ba2MgAu3", "space_group": "Fmmm", "property": "Bader charges", "method": {"name": "r²SCAN, with Bader's analysis of the density", "program": "our DFT code", "known_error": "In our tests on over 100 crystals, our DFT code's and VASP's mean charges of an element differed by 0.01 e in the median, and by about 0.3 e at most, in perchlorates, where our DFT code's match a calculation with all the electrons."}, "notes": ["Sites are numbered by element in the order of the structure's list, and are given only where an element's atoms differ by 0.05 e or more.", "A Bader charge is not an oxidation state: in a salt it's usually smaller, and in an alloy it also counts how the atoms share the space.", "Our own script averages the atoms' charges, and gives any maximum of the density on a bond between two like atoms of a non-metal or metalloid to those atoms.", "Electrons between the atoms, as in an electride, count as an atom's unless the density has a maximum there.", "The values leave out spin–orbit coupling."], "values": {"mean_charges_e": {"Ba": 1.28, "Mg": 1.17, "Au": -1.24}, "charges_of_unlike_sites_e": {"Ba1": 1.25, "Ba2": 1.31, "Au1": -1.29, "Au2": -1.22}, "mean_basin_volumes_Å3": {"Ba": 28.4, "Mg": 12.1, "Au": 36.1}}, "structure": {"cell": {"a": 8.881, "b": 9.633, "c": 16.567}, "sites": [["Ba", "8f", 0.25, 0.25, 0.25], ["Ba", "8g", 0.2394, 0, 0], ["Mg", "8i", 0, 0, 0.3341], ["Au", "8i", 0, 0, 0.1728], ["Au", "16m", 0, 0.2395, 0.4138]], "relaxed_in": "r²SCAN", "starting_structure": "a calculated one from the Alexandria database"}, "ground_state": {"method": "r²SCAN", "program": "our DFT code", "energy_above_hull_meV_per_atom": 75, "magnetic_order": "none"}, "run_times": {"this_property": ["Our DFT code, r²SCAN single point with Bader charges (12 atoms, 256 k-points): 9 s on 16 vCPUs (AMD EPYC)."]}}